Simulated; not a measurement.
{"formula": "Y5CoSb2", "space_group": "Pnma", "property": "magnetic moments under pressure", "method": {"name": "r²SCAN+rVV10, from cells of slightly less and more volume with the shape and atoms relaxed, at 0 K", "program": "dft", "known_error": "In our tests of r²SCAN on three strongly magnetic metals, the net moment's fall with pressure was within 12% of the measured one in two of them, but three times too small in YFe₂, and in 29 crystals whose d ln m/d ln V was 1 or more, another meta-GGA found no magnetic order in half, and typically differed by a factor of two in the rest."}, "notes": ["The values leave out spin–orbit coupling.", "The remaining notes are on the crystal's structure and ground state.", "r²SCAN+rVV10 can give a metal moments that are too large, or that the real one lacks, and can choose the wrong order."], "caution": "The crystal's structure or ground state is in some doubt; see the notes after the results.", "structure": {"cell": {"a": 12.118, "b": 8.788, "c": 7.913}, "sites": [["Y", "4c", 0.0017, 0.25, 0.0484], ["Y", "4c", 0.1937, 0.25, 0.625], ["Y", "4c", 0.293, 0.25, 0.1604], ["Y", "8d", 0.0674, 0.5392, 0.3209], ["Co", "4c", 0.0106, 0.25, 0.4268], ["Sb", "8d", 0.1724, 0.0082, 0.9316]], "relaxed_in": "r²SCAN+rVV10", "starting_structure": "a calculated one from the Materials Cloud three-dimensional crystals database, as copied in the data set Massive Atomic Diversity"}, "values": {"log_moment_slope_with_log_volume": 2.29, "hydrostatic_bulk_modulus_GPa": 64.0}, "ground_state": {"method": "r²SCAN+rVV10", "program": "dft", "energy_above_hull_meV_per_atom": 0, "magnetic_order": "antiferromagnetic"}, "notes_on_the_results": {"notes": ["With 2% less and more volume (steps of 0.02 in ln V), and the shape and atoms relaxed, in the same magnetic order, the pressure changes by +1.33 and −1.23 GPa, which is a bulk modulus of 64.0 GPa. Each 1% of volume changes a by 0.37%, b by 0.23% and c by 0.40%.", "The integral of the spin density's size, which is 0.42 μB per atom, changes by −4.87% when squeezed and by +4.31% when stretched, so d ln m/d ln V is 2.29.", "The remaining notes are on the crystal's structure and ground state.", "Against the structure on which the magnetic orders were first compared, the lowest one's relaxation strains the crystal by up to 1.6%.", "A further run with spin–orbit coupling ended with markedly other moments than the ground state's, which may or may not be the coupling's doing."]}, "run_times": {"this_property": ["r²SCAN+rVV10 relaxation in a fixed cell, 6 runs (32 atoms, 120 k-points, spin-polarised): from 4.7 min to 15 min (both of those: 3 steps) on 16 vCPUs, summing to 55 min."]}}